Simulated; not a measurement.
{"property": "formation energy and charge levels of a defect in a 2D semiconductor or insulator", "host": "monolayer SnSe₂ (1T)", "formula": "SnSe2", "defect": "an adatom of W", "symbol": "W_ad", "series": ["Adatoms on monolayer SnSe₂, with what is put in changing", "Monolayers with W as an adatom, with the host changing"], "method": "Plane-wave PAW DFT in our DFT code, on a free-standing monolayer that repeats only in its plane, with no symmetry and no vibrations. r²SCAN+rVV10 made 99 rough relaxations in a cell of 36 sites at one k-point, from different sites, remade bonds, random moves and net spins, and from the lowest neutral shapes among 120 relaxations in a learned potential. The search had no starts from the learned potential PET-MAD. In 3,051 other cases its starts gave a neutral form over 0.1 eV (4% of a typical gap) below the other first starts' in 1.0%, and such a form of another defect in 2.4%. That test covered only neutral states. r²SCAN+rVV10 relaxed the lowest few at each charge in the main cell of 108 sites at Γ, and HSE06, which has no dispersion here, relaxed the lowest few of those, and each charge's shape at the next. r²SCAN+rVV10 also tried HSE06's lowest. rev-vdW-DF2 relaxed only r²SCAN+rVV10's lowest, or failing that HSE06's. Each of these three functionals has its own lattice, which is held. Forces were brought under 0.025 eV/Å. The charges from −2 to +2 were tried. The screened hybrid is a single point on HSE06's structure. It is r²SCAN with a share of exact exchange that follows the sheet's calculated screening, from 10% at short range to 100% at long range. Spin–orbit coupling is only in the values that name it, which are single points with any moment along the normal. Each listed charge's lowest state in the main cell was tested by our DFT code's search for lower electronic states. A charged cell is corrected to a lone defect by our own form of the dielectric-slab correction (after Komsa and others, Phys. Rev. X 4, 031044), with r²SCAN+rVV10's static polarisabilities and the far atoms' potentials. The large cell has 192 sites.", "lab_check_and_known_error": "This kind missed its lab check for levels, sites and ionisation energies, and passed it for the type of doping. The levels were measured by tunnelling in Mo and W dichalcogenides on substrates, while these sheets are free, and are themselves uncertain by 0.1 to 0.35 eV. With spin–orbit shifts added, HSE06's one-electron levels missed 21 measured depths by 0.30 eV on average (14% of the gap, against a mark of 10%), mostly by being shallower, and ordered 87% of clearly different pairs rightly. Its charge transition levels missed 12 by 0.29 eV (15%), the screened hybrid's by 0.27 (14%), and both ordered only 55% rightly. HSE06 had the measured type of doping in 24 of 26 cases, and the site, shape or spin in 10 of 14, some of them measured on thicker crystals, and two hosts' ionisation energies missed by 3% on average. Before doubtful measurements were set aside those were 25 of 29, 10 of 15 and, for three hosts, 6%. No formation energy was checked against a measurement. In r²SCAN+rVV10, and mostly in Mo and W dichalcogenides, a cell about twice as large moved formation energies and levels by 0.02 eV on average (under 1% of the mean energy or gap), though a shallow carrier's can move by 0.2. In that functional VASP repeated 49 formation energies to 0.02 eV on average (0.7% of their mean size), and 99 levels to under 0.01 eV (0.3% of the gap). In 59 cases from across this kind, a search with three times the starts found an HSE06 state that was over 0.1 eV lower (4% of a typical gap) at 10 of 195 charges, by up to 0.85 eV, though at none in a Mo or W dichalcogenide.", "definitions": "A defect counts as named while its guests stay near their sites and no other atom leaves its own by most of a bond. Other defects of the same atoms, such as swaps, weren't searched in full. Charge transition levels are thermodynamic, between the lowest shapes and spins found at each charge, and include the weakly screened energy of charging a sheet in vacuum. Of the band gaps, only the screened hybrid's and G₀W₀'s have that energy too, so a level just beyond another method's edge (a negative depth) can be inside a free sheet's gap. The screened hybrid's depths can be a few tenths of an eV too large, as its gap is mostly wider than G₀W₀'s and lacks spin–orbit coupling. A substrate or a dielectric would narrow the gap, and make donors and acceptors shallower. A carrier spreads over the cell if its mean weight on the outer half of the atoms is over 60% of that on all. A charge that is only such a carrier isn't counted, and a method that doesn't hold a charge has no value for its levels. A defect that is positive at mid-gap acts as a donor, and one that is negative as an acceptor, while a neutral one may still be a deep trap. There two charges are given where a level lies within 0.1 eV, and a neutral defect's spread carrier counts as given up. The screening length is 2π times the in-plane polarisability. One-electron levels are Kohn–Sham eigenvalues above that method's valence band, aligned by the far atoms with no charge correction. They're among the ten bands on either side of the last filled one, less those that spread over the cell. Without spin or spin–orbit coupling each holds two electrons. HSE06's solid reservoirs have r²SCAN+rVV10's cells, which are scaled to its own minimum unless they hold layers, chains or molecules. In a limit that is rich in one of the host's elements, the monolayer sets the other's, and no further compound is considered. A method in which the monolayer is unstable against its elements has no such limits. Heights count from the bent sheet, and nearest atoms are in Å from the defect's middle, with z along the normal. Moments are Hirshfeld's. A small v is a vacancy.", "notes": ["In HSE06 and r²SCAN+rVV10 neutral W_ad is metastable, since the same atoms are lower as another defect, which is described at the end. No barrier between them was calculated, and no other neutral value is of that form.", "W_ad(+2) ended with other moments in rev-vdW-DF2 than it started with.", "W_ad(+1) is counted, in r²SCAN+rVV10 and the runs that start from it, with a net spin of 1 μB.", "W_ad(+1) has another spin within 0.05 eV in HSE06, so its spin is undecided.", "W_ad(+1) ended with other moments in rev-vdW-DF2 than it started with.", "W_ad(0) is counted, in r²SCAN+rVV10 and the runs that start from it, with a net spin of 0 μB.", "W_ad(0) has another spin within 0.05 eV in HSE06, so its spin is undecided.", "W_ad(-1) is counted, in r²SCAN+rVV10 and the runs that start from it, with a net spin of 1 μB.", "W_ad(-1) has another spin within 0.05 eV in HSE06, so its spin is undecided.", "At the charge -2, HSE06 didn't hold a further electron at the defect.", "The charge +3 wasn't tried, and may be stable too."], "host_values": {"lattice_constants_Å": {"HSE06": [3.823], "r²SCAN+rVV10": [3.815], "rev-vdW-DF2": [3.848]}, "bonds_in_HSE06_Å": {"Sn–Se": [2.7]}, "band_gap_eV": {"HSE06": 1.52, "screened hybrid": 2.36, "r²SCAN+rVV10": 1.1, "rev-vdW-DF2": 0.71, "r²SCAN+rVV10 with spin–orbit coupling": 1.08, "G₀W₀ from r²SCAN, on HSE06's structure": 2.19}, "valence_band_from_the_vacuum_eV": {"HSE06": -6.58, "screened hybrid": -7.05, "r²SCAN+rVV10": -6.34, "rev-vdW-DF2": -6.17, "r²SCAN+rVV10 with spin–orbit coupling": -6.29}, "static_screening_length_in_r²SCAN+rVV10_Å": 57.8, "carriers_trapped_by_the_perfect_sheet": {"about": "In the same cells and methods, the sheet with no defect was searched for a pair of holes or of electrons that traps itself, from joined atoms and broken bonds, and in HSE06 for a single carrier, from a few distortions. A positive depth means that they are lower trapped than in the band, and a negative one that the state is metastable. No barrier to trapping was calculated, and none of this was checked against a measurement.", "states": [{"carriers": "two holes", "structure_in_HSE06": "Of the host's atoms, these have drawn together: Se–Se from 3.82 to 2.39 Å. Of the host's atoms, these have drawn apart: Se–Sn from 2.70 to 3.85 Å (×2). The sheet bends by 0.2 Å across the cell.", "transition": "(+2/0)", "above_the_valence_band_eV": {"HSE06": -0.08, "screened hybrid": 0.24, "r²SCAN+rVV10": -0.44}}]}, "formation_energy_eV_per_formula_unit": {"HSE06": -1.22, "r²SCAN+rVV10": -1.11, "rev-vdW-DF2": -0.81}}, "formation_energy_when_neutral_eV": {"caution": "Some of these results are doubtful; see the notes after them.", "from bcc W": {"HSE06": 2.55, "r²SCAN+rVV10": 2.41, "rev-vdW-DF2": 1.43, "r²SCAN+rVV10 in the large cell": 2.54}, "notes_on_the_results": {"caution": ["The defect overlaps its images, so this value depends on the cell's size. In r²SCAN+rVV10 it moves by +0.29 eV from Γ to the zone's boundary. At the charge 0 the adatom has sunk in and pushed the atom under it towards the other face, nearly as a split interstitial, so this isn't a plain adatom's value. At the charge 0, r²SCAN+rVV10 has another shape or spin than HSE06, and rev-vdW-DF2 starts from that. At the charge 0 the same atoms were 0.9 eV lower as another defect, in HSE06, which isn't counted."]}}, "energy_released_as_the_free_neutral_atom_joins_the_sheet_eV": {"HSE06": 5.11, "r²SCAN+rVV10": 5.94, "rev-vdW-DF2": 7.3, "r²SCAN+rVV10 in the large cell": 5.81}, "charge_with_the_Fermi_level_at_mid_gap": {"HSE06": "+1", "screened hybrid": "+1", "r²SCAN+rVV10": "+1 or 0", "rev-vdW-DF2": "0"}, "charges_stable_within_the_gap": {"HSE06": [2, 1, 0], "screened hybrid": [2, 1, 0, -1]}, "charge_transition_levels": [{"transition": "(+2/+1)", "caution": "Some of these results are doubtful; see the notes after them.", "from_the_vacuum_eV": {"HSE06": -6.09, "screened hybrid": -6.15, "r²SCAN+rVV10": -6.24, "rev-vdW-DF2": -6.49, "r²SCAN+rVV10 with spin–orbit coupling": -6.24, "r²SCAN+rVV10 in the large cell": -6.2}, "above_the_valence_band_eV": {"HSE06": 0.49, "screened hybrid": 0.9, "r²SCAN+rVV10": 0.1, "rev-vdW-DF2": -0.32, "r²SCAN+rVV10 with spin–orbit coupling": 0.06, "r²SCAN+rVV10 in the large cell": 0.14}, "below_the_conduction_band_eV": {"HSE06": 1.04, "screened hybrid": 1.46, "r²SCAN+rVV10": 1.01, "rev-vdW-DF2": 1.03, "r²SCAN+rVV10 with spin–orbit coupling": 1.02, "r²SCAN+rVV10 in the large cell": 0.96}, "notes_on_the_results": {"caution": ["The defect overlaps its images, so this value depends on the cell's size. In r²SCAN+rVV10 it moves by +0.13 eV from Γ to the zone's boundary. At the charges +2 and +1 the adatom has sunk in and pushed the atom under it towards the other face, nearly as a split interstitial, so this isn't a plain adatom's value. At the charge +1, r²SCAN+rVV10 has another shape or spin than HSE06, and rev-vdW-DF2 starts from that."]}}, {"transition": "(+1/0)", "caution": "Some of these results are doubtful; see the notes after them.", "from_the_vacuum_eV": {"HSE06": -5.55, "screened hybrid": -5.57, "r²SCAN+rVV10": -5.7, "rev-vdW-DF2": -5.96, "r²SCAN+rVV10 with spin–orbit coupling": -5.7, "r²SCAN+rVV10 in the large cell": -5.67}, "above_the_valence_band_eV": {"HSE06": 1.03, "screened hybrid": 1.48, "r²SCAN+rVV10": 0.63, "rev-vdW-DF2": 0.22, "r²SCAN+rVV10 with spin–orbit coupling": 0.59, "r²SCAN+rVV10 in the large cell": 0.66}, "below_the_conduction_band_eV": {"HSE06": 0.49, "screened hybrid": 0.88, "r²SCAN+rVV10": 0.47, "rev-vdW-DF2": 0.5, "r²SCAN+rVV10 with spin–orbit coupling": 0.48, "r²SCAN+rVV10 in the large cell": 0.44}, "notes_on_the_results": {"caution": ["At the charges +1 and 0 the adatom has sunk in and pushed the atom under it towards the other face, nearly as a split interstitial, so this isn't a plain adatom's value. At the charge +1, r²SCAN+rVV10 has another shape or spin than HSE06, and rev-vdW-DF2 starts from that. At the charge 0, r²SCAN+rVV10 has another shape or spin than HSE06, and rev-vdW-DF2 starts from that. At the charge 0 the same atoms were 0.9 eV lower as another defect, in HSE06, which isn't counted."]}}, {"transition": "(0/-1)", "caution": "Some of these results are doubtful; see the notes after them.", "from_the_vacuum_eV": {"HSE06": -4.96, "screened hybrid": -4.99, "r²SCAN+rVV10": -5.06, "r²SCAN+rVV10 with spin–orbit coupling": -5.02, "r²SCAN+rVV10 in the large cell": -5.07}, "above_the_valence_band_eV": {"HSE06": 1.62, "screened hybrid": 2.06, "r²SCAN+rVV10": 1.28, "r²SCAN+rVV10 with spin–orbit coupling": 1.27, "r²SCAN+rVV10 in the large cell": 1.27}, "below_the_conduction_band_eV": {"HSE06": -0.09, "screened hybrid": 0.3, "r²SCAN+rVV10": -0.17, "r²SCAN+rVV10 with spin–orbit coupling": -0.19, "r²SCAN+rVV10 in the large cell": -0.17}, "notes_on_the_results": {"caution": ["The defect overlaps its images, so this value depends on the cell's size. In r²SCAN+rVV10 it moves by +0.20 eV from Γ to the zone's boundary. At the charges 0 and -1 the adatom has sunk in and pushed the atom under it towards the other face, nearly as a split interstitial, so this isn't a plain adatom's value. At the charge 0, r²SCAN+rVV10 has another shape or spin than HSE06, and rev-vdW-DF2 starts from that. At the charge -1, r²SCAN+rVV10 has another shape or spin than HSE06, and rev-vdW-DF2 starts from that. At the charge 0 the same atoms were 0.9 eV lower as another defect, in HSE06, which isn't counted."]}}], "agreement_of_the_methods": "HSE06, r²SCAN+rVV10 and rev-vdW-DF2 agree on the sign of the formation energy from the elements, and span 1.12 eV, or 44% of the largest. HSE06, screened hybrid, r²SCAN+rVV10 and rev-vdW-DF2 disagree on its charge at mid-gap, though a level lies close to there. From the vacuum, the 4 functionals' (+2/+1) levels span 0.40 eV, or 26% of HSE06's gap. From the vacuum, the 4 functionals' (+1/0) levels span 0.41 eV, or 27% of HSE06's gap. From the vacuum, the 3 functionals' (0/-1) levels span 0.10 eV, or 7% of HSE06's gap.", "states": [{"charge": 2, "method": "HSE06", "net_spin_μB": 2, "structure": "One W lies 0.34 Å beyond the sheet's outer plane of atoms, in line with a site of Sn along the normal, with 3 Se at 2.38 Å and 1 Sn at 2.63 Å. Of the host's atoms, these have drawn apart: Se–Sn from 2.70 to 3.55 Å (×3).", "largest_moments_μB": ["W 1.41", "Se 0.06", "Se 0.06", "Se 0.06"], "Bader_charges_e": ["W +1.07"], "one_electron_levels_in_the_gap_eV": {"HSE06": ["0.44 (×2): up, filled, 51% on Se, 38% on W, 10% on Sn", "1.38 (×2): up, empty, 64% on Se, 30% on Sn, 6% on W"], "r²SCAN+rVV10 with spin–orbit coupling": ["0.33: filled", "0.46: filled", "0.87: empty", "0.91: empty", "0.96 (×2): empty"]}, "charge_correction_eV": 2.26, "nearest_atoms": ["W 0.00 0.00 1.84", "Se 2.06 -1.19 1.85", "Se 0.00 2.38 1.85", "Se -2.06 -1.20 1.85", "Sn 0.00 0.00 -0.78"], "next_states_found": [{"higher_by_eV": {"HSE06": 0.3}, "net_spin_μB": 0, "structure": "One W lies 0.28 Å beyond the sheet's outer plane of atoms, in line with a site of Sn along the normal, with 3 Se at 2.29 (×2) and 2.36 Å and 1 Sn at 2.65 Å. Of the host's atoms, these have drawn apart: Se–Sn from 2.70 to 3.58 Å, Se–Sn from 2.70 to 3.59 Å, Se–Sn from 2.70 to 3.70 Å and Se–Sn from 2.70 to 3.71 Å (×2). The sheet bends by 0.2 Å across the cell."}]}, {"charge": 1, "method": "HSE06", "net_spin_μB": 3, "structure": "One W lies 0.35 Å beyond the sheet's outer plane of atoms, in line with a site of Sn along the normal, with 3 Se at 2.38 and 2.40 (×2) Å and 1 Sn at 2.63 Å. Of the host's atoms, these have drawn apart: Se–Sn from 2.70 to 3.51 Å and Se–Sn from 2.70 to 3.54 Å (×2).", "largest_moments_μB": ["W 1.58", "Se 0.13", "Sn 0.09", "Sn 0.09", "Se 0.07", "Se 0.07", "Se 0.07"], "Bader_charges_e": ["W +1.04"], "one_electron_levels_in_the_gap_eV": {"HSE06": ["0.39: up, filled, 51% on Se, 39% on W, 10% on Sn", "0.44: up, filled, 51% on Se, 39% on W, 10% on Sn", "1.11: up, filled, 63% on Se, 28% on Sn, 9% on W"], "r²SCAN+rVV10 with spin–orbit coupling": ["0.41: filled", "0.56: filled", "0.79: filled", "0.90: empty"]}, "charge_correction_eV": 0.6, "nearest_atoms": ["W 0.00 0.00 1.86", "Se 2.06 -1.18 1.84", "Se 0.09 2.40 1.81", "Se -2.03 -1.28 1.81", "Sn 0.04 -0.02 -0.77"], "next_states_found": [{"higher_by_eV": {"HSE06": 0.02}, "net_spin_μB": 1, "structure": "One W lies 0.28 Å beyond the sheet's outer plane of atoms, in line with a site of Sn along the normal, with 3 Se at 2.37 Å and 1 Sn at 2.63 Å. Of the host's atoms, these have drawn apart: Se–Sn from 2.70 to 3.58 Å and Se–Sn from 2.70 to 3.62 Å (×2)."}]}, {"charge": 0, "method": "HSE06", "net_spin_μB": 2, "structure": "One W lies 0.31 Å beyond the sheet's outer plane of atoms, in line with a site of Sn along the normal, with 3 Se at 2.37 and 2.40 (×2) Å and 1 Sn at 2.63 Å. Of the host's atoms, these have drawn apart: Se–Sn from 2.70 to 3.54 Å and Se–Sn from 2.70 to 3.58 Å (×2).", "largest_moments_μB": ["W 1.48", "Se 0.10", "Sn 0.05", "Sn 0.05"], "Bader_charges_e": ["W +1.02"], "one_electron_levels_in_the_gap_eV": {"HSE06": ["0.41: up, filled, 50% on Se, 39% on W, 10% on Sn", "0.50: up, filled, 50% on Se, 39% on W, 11% on Sn", "1.12: up, filled, 63% on Se, 29% on Sn, 8% on W", "1.19: down, filled, 65% on Se, 31% on Sn"], "r²SCAN+rVV10 with spin–orbit coupling": ["0.67 (×2): filled", "0.75 (×2): filled"]}, "nearest_atoms": ["W 0.00 0.00 1.80", "Se 2.05 -1.19 1.82", "Se -2.01 -1.30 1.82", "Se 0.11 2.39 1.82", "Sn 0.02 -0.01 -0.82"], "next_states_found": [{"higher_by_eV": {"HSE06": 0.01}, "net_spin_μB": 4, "structure": "One W lies 0.35 Å beyond the sheet's outer plane of atoms, in line with a site of Sn along the normal, with 3 Se at 2.40 Å and 1 Sn at 2.63 Å. Of the host's atoms, these have drawn apart: Se–Sn from 2.70 to 3.52 Å (×3)."}, {"higher_by_eV": {"HSE06": 0.02}, "net_spin_μB": 0, "structure": "One W lies 0.23 Å beyond the sheet's outer plane of atoms, in line with a site of Sn along the normal, with 3 Se at 2.37 Å and 1 Sn at 2.63 Å. Of the host's atoms, these have drawn apart: Se–Sn from 2.70 to 3.65 Å (×3). Its moments are opposed (a broken-symmetry state), so this isn't a true gap between multiplets."}]}, {"charge": -1, "method": "HSE06", "net_spin_μB": 3, "structure": "One W lies 0.33 Å beyond the sheet's outer plane of atoms, in line with a site of Sn along the normal, with 3 Se at 2.39 Å and 1 Sn at 2.63 Å. Of the host's atoms, these have drawn apart: Se–Sn from 2.70 to 3.54 Å and Se–Sn from 2.70 to 3.55 Å (×2).", "largest_moments_μB": ["W 1.59", "Se 0.10", "Se 0.09", "Se 0.09", "Se 0.08", "Sn 0.07", "Sn 0.07"], "Bader_charges_e": ["W +1.00"], "one_electron_levels_in_the_gap_eV": {"HSE06": ["0.44 (×2): up, filled, 50% on Se, 39% on W, 10% on Sn", "1.15: up, filled, 64% on Se, 29% on Sn, 8% on W", "1.23: up, filled, 64% on Se, 29% on Sn, 7% on W", "1.24: down, filled, 65% on Se, 31% on Sn"], "r²SCAN+rVV10 with spin–orbit coupling": ["0.43: filled", "0.56: filled", "0.82: filled", "0.87: filled", "0.92: filled"]}, "charge_correction_eV": 0.47, "nearest_atoms": ["W 0.00 0.00 1.83", "Se 2.05 -1.22 1.82", "Se -2.05 -1.22 1.81", "Se 0.00 2.40 1.81", "Sn 0.00 0.01 -0.80"], "next_states_found": [{"higher_by_eV": {"HSE06": 0.0}, "net_spin_μB": 1, "structure": "One W lies 0.28 Å beyond the sheet's outer plane of atoms, in line with a site of Sn along the normal, with 3 Se at 2.36 and 2.39 (×2) Å and 1 Sn at 2.63 Å. Of the host's atoms, these have drawn apart: Se–Sn from 2.70 to 3.59 Å, Se–Sn from 2.70 to 3.60 Å and Se–Sn from 2.70 to 3.61 Å."}]}], "lowest_neutral_shapes_of_the_search": [{"method": "r²SCAN+rVV10, roughly, in the small cell", "above_the_lowest_eV": 0.0, "net_spin_μB": 2, "structure": "One W lies 0.28 Å beyond the sheet's outer plane of atoms, in line with a site of Sn along the normal, with 3 Se at 2.38 Å and 1 Sn at 2.64 Å. Of the host's atoms, these have drawn apart: Se–Sn from 2.71 to 3.54 Å, Se–Sn from 2.71 to 3.61 Å and Se–Sn from 2.71 to 3.62 Å."}, {"method": "r²SCAN+rVV10, roughly, in the small cell", "above_the_lowest_eV": 1.85, "net_spin_μB": 2, "structure": "One W lies 1.52 Å beyond the sheet's outer plane of atoms, in line with a site of Se on the sheet's far side along the normal, with 3 Se at 2.32 Å. Of the host's atoms, these have drawn apart: Se–Sn from 2.71 to 3.27 Å, Se–Sn from 2.71 to 3.50 Å and Se–Sn from 2.71 to 3.53 Å."}, {"method": "r²SCAN+rVV10, roughly, in the small cell", "above_the_lowest_eV": 1.87, "net_spin_μB": 0, "structure": "One W lies 1.60 Å beyond the sheet's outer plane of atoms, in line with a site of Se on the sheet's far side along the normal, with 3 Se at 2.31 Å. Of the host's atoms, these have drawn apart: Se–Sn from 2.71 to 3.58 Å, Se–Sn from 2.71 to 3.60 Å and Se–Sn from 2.71 to 3.61 Å. The sheet bends by 0.1 Å across the cell."}], "the_same_neutral_atoms_as_another_defect": {"lower_by_eV": {"HSE06": 0.95, "r²SCAN+rVV10": 0.62}, "method": "HSE06", "net_spin_μB": 0, "structure": "One Se lies 1.34 Å outwards and 0.25 Å sideways from a site of Se, with 2 Sn at 2.59 Å. From it, that site's other neighbours are 1 Sn at 3.69 Å. One W lies 1.24 Å from the sheet's middle plane, in line with a site of Se on the sheet's far side along the normal, with 3 Se at 2.32 and 2.38 (×2) Å and 3 Sn at 2.80 and 2.82 (×2) Å. Of the host's atoms, these have drawn together: Sn–Sn from 3.82 to 3.17 Å. Of the host's atoms, these have drawn apart: Se–Sn from 2.70 to 3.23 Å (×2), Se–Sn from 2.70 to 3.50 Å, Se–Sn from 2.70 to 3.51 Å, Se–Sn from 2.70 to 3.55 Å (×2) and Se–Sn from 2.70 to 3.77 Å (×2). The sheet bends by 0.2 Å across the cell."}, "run_times": ["r²SCAN+rVV10 single point in our DFT code (36 atoms): 18 s on 4 vCPUs (AMD EPYC).", "r²SCAN+rVV10 rough relaxations of the search, up to eight in turn, in our DFT code, 21 runs (37 atoms): 92 to 5,764 s each on 4 vCPUs (AMD EPYC 9755).", "relaxations with a learned potential, and not DFT (37 atoms): 4 s on one shared H100.", "r²SCAN+rVV10 single point in our DFT code, 6 runs (108 to 109 atoms): 45 to 284 s each on 16 vCPUs (AMD EPYC, AMD EPYC 9755).", "r²SCAN+rVV10 relaxation in our DFT code, 14 runs (109 atoms): 209 to 665 s each on 16 vCPUs (AMD EPYC 9755).", "HSE06 single point in our DFT code (108 atoms): 14 s on one H200.", "HSE06 relaxation in our DFT code, 12 runs (109 atoms): 14 to 31 s each on one H100.", "r²SCAN+rVV10 search for a lower electronic state in our DFT code, 6 runs (109 atoms): 485 to 2,434 s each on 16 vCPUs (AMD EPYC 9755).", "HSE06 search for a lower electronic state in our DFT code, 6 runs (109 atoms): 37 to 88 s each on one H100.", "screened hybrid single point in our DFT code (108 atoms): 36 s on one H200.", "screened hybrid single point with a search for a lower electronic state in our DFT code, 4 runs (109 atoms): 114 to 146 s each on one H100.", "rev-vdW-DF2 single point in our DFT code (108 atoms): 47 s on 16 vCPUs (AMD EPYC).", "rev-vdW-DF2 relaxation with a search for a lower electronic state in our DFT code, 4 runs (109 atoms): 155 to 556 s each on 16 vCPUs (AMD EPYC 9755).", "r²SCAN+rVV10 spin–orbit single point in our DFT code (108 atoms): 14 s on one H200.", "r²SCAN+rVV10 spin–orbit single point with a search for a lower electronic state in our DFT code, 4 runs (109 atoms): 33 to 56 s each on one H100.", "r²SCAN+rVV10 single point in our DFT code (192 atoms): 13 s on one H200.", "r²SCAN+rVV10 relaxation in our DFT code, 4 runs (193 atoms): 33 to 39 s each on one H100."]}